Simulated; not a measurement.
{"formula": "PdC10N2H8Cl4", "space_group": "P-1", "property": "refractive index and optical absorption", "method": {"name": "r²SCAN+rVV10 by independent particles, moved to HSE06's gap, without excitons, local fields, phonons or spin–orbit coupling", "program": "dft", "known_error": "In our tests on three crystals of molecules or rare-gas atoms the refractive index was 6 to 9% too high, partly because their relaxed cells are denser than the measured ones."}, "notes": ["If this gap lies between the filled and the empty d levels of Pd, excitations within that shell can absorb light far below it.", "The onsets rest on HSE06's gap, which is too narrow in such crystals, and leave out excitons, which lower a real edge and so take back much of that error, or reverse it. In our two tests, that gap lay 0.3 and 0.4 eV above the measured edge of absorption.", "Coordinates of k are in the reciprocal axes of the conventional cell.", "The remaining notes are on the crystal's structure and ground state.", "In a crystal of molecules, the gap in r²SCAN+rVV10 was typically 35 to 45% narrower than by G₀W₀ in our tests."], "values": {"refractive_index_at_long_wavelengths": 1.83, "electronic_permittivity": 3.34, "refractive_index_at_589_nm": 1.87, "refractive_index_at_589_nm_by_polarisation": {"at 15° from a": 1.65, "at 42° from b": 1.89, "at 27° from c": 2.06}, "birefringence_at_long_wavelengths": 0.366, "birefringence_at_589_nm": 0.405, "abbe_number": 25, "onset_of_direct_absorption_at_1_per_μm_eV": 4.09, "onset_above_band_gap_eV": 0.5, "onset_of_direct_absorption_at_10_per_μm_eV": 4.77, "direct_absorption_at_589_nm_per_μm": 0, "efficiency_of_an_ideal_solar_cell_0.5_μm_thick_by_direct_absorption_percent": 0.2}, "structure": {"cell": {"a": 3.805, "b": 7.792, "c": 11.361, "alpha": 107.31, "beta": 91.93, "gamma": 98.23}, "sites": [["N", "2i", 0.0406, 0.0964, 0.8542], ["H", "2i", 0.013, 0.5202, 0.2181], ["H", "2i", 0.128, 0.6634, 0.0514], ["H", "2i", 0.2028, 0.8616, 0.7469], ["H", "2i", 0.3257, 0.9806, 0.5701], ["Pd", "1a", 0, 0, 0], ["C", "2i", 0.0236, 0.7352, 0.1365], ["C", "2i", 0.0394, 0.3429, 0.7701], ["C", "2i", 0.1575, 0.9967, 0.7497], ["C", "2i", 0.1731, 0.2414, 0.6641], ["C", "2i", 0.2269, 0.0648, 0.652], ["Cl", "2i", 0.2781, 0.3362, 0.5479], ["Cl", "2i", 0.3603, 0.2641, 0.1209]], "relaxed_in": "r²SCAN+rVV10", "starting_structure": "a measured one from the Crystallography Open Database"}, "ground_state": {"method": "r²SCAN+rVV10", "program": "dft", "energy_above_hull_meV_per_atom": 279, "magnetic_order": "none"}, "notes_on_the_results": {"notes": ["Every transition is moved up by 1.42 eV, which makes the least direct gap 3.60 eV, as in HSE06. That is also its band gap.", "The transition across r²SCAN+rVV10's least direct gap, at the zone-boundary point k = (0.5, −0.5, 0.5), is forbidden or nearly so: its Kane energy 2|p|²/m is under 0.01 eV. The first transition at that point whose mean Kane energy is 1 eV or more lies 2.18 eV higher.", "Direct absorption that is under 1 per μm, but can still matter in a thick piece, begins at the least direct gap of 3.60 eV.", "Some polarisation reaches 1 per μm at 3.93 eV, and at 4.78 eV all of them do, a spread of 0.85 eV. The first polarisation lies at 26° from b and the last nearly perpendicular to the bc plane, 78° apart. In between, the strongest absorption falls back to 1.0 per μm, at 4.22 eV.", "Up to 11 eV, the mean ε₂, smoothed by 0.1 eV, has 6 peaks, of which the lowest in energy and the most prominent are 1.2 at 4.9 eV, 3.1 at 5.3 eV, 6.0 at 6.3 eV and 5.4 at 7.0 eV."]}, "run_times": {"this_property": ["HSE06 single point with band energies (25 atoms, 36 k-points, bands at 7 k-points): 23 s on 16 vCPUs (AMD EPYC).", "r²SCAN+rVV10 single point with independent-particle optics (25 atoms, 60 k-points, 30-point k-mesh for the optics, 128 bands, k·p interpolation between the k-points): 20 s on 16 vCPUs (Intel Xeon).", "r²SCAN+rVV10 single point with independent-particle optics (25 atoms, 60 k-points, 1 k-point for the optics, 40 empty bands): 15 s on 16 vCPUs (AMD EPYC).", "Together these used 15 vCPU-minutes."]}}